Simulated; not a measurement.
{"formula": "ZrV2O7", "space_group": "Pa-3", "property": "elastic stiffness", "method": {"name": "r²SCAN, from the stresses under strains of about 1% with the atoms relaxed, at 0 K", "program": "dft", "known_error": "In our tests of r²SCAN on semiconductors and insulators without moments, the bulk modulus was typically 6% from the measured one (167 crystals), and the shear modulus 4%, mostly too high (57)."}, "notes": ["The constants are the independent ones, in Voigt's notation.", "The first three moduli are a polycrystal's, as Hill's means of Reuss's and Voigt's bounds, and they give the sound speeds and the Debye temperature. The hydrostatic bulk modulus is a single crystal's, in the limit of zero pressure. The minimum conductivity is Cahill's estimate of what vibrations alone would carry in the same solid fully disordered, at high temperature, and isn't the crystal's.", "An elastically stable crystal can still have unstable vibrations.", "The remaining notes are on the crystal's structure and ground state.", "In our tests on thirteen oxides of pentavalent V, the gap in r²SCAN was from 13% narrower than the measured one to 30% wider, and more often wider."], "structure": {"cell": {"a": 8.914}, "sites": [["Zr", "4a", 0, 0, 0], ["V", "8c", 0.3858, 0.3858, 0.3858], ["O", "4b", 0.5, 0.5, 0.5], ["O", "24d", 0.0635, 0.7051, 0.4082]], "relaxed_in": "r²SCAN", "starting_structure": "a calculated one from the Materials Project"}, "values": {"bulk_modulus_GPa": 76.6, "shear_modulus_GPa": 32.0, "young_modulus_GPa": 84.3, "poisson_ratio": 0.32, "elastically_stable": true, "elastic_constants_GPa": {"C11": 134, "C12": 47.9, "C44": 26.2}, "density_g_per_cm3": 2.86, "hydrostatic_bulk_modulus_GPa": 76.6, "bulk_modulus_bounds_GPa": [76.6, 76.6], "shear_modulus_bounds_GPa": [31.1, 32.9], "universal_anisotropy_index": 0.3, "bulk_over_shear_modulus": 2.39, "young_moduli_along_x_y_z_GPa": [109, 109, 109], "linear_compressibilities_along_x_y_z_per_TPa": [4.35, 4.35, 4.35], "longitudinal_sound_speed_km_per_s": 6.46, "transverse_sound_speed_km_per_s": 3.34, "mean_sound_speed_km_per_s": 3.74, "debye_temperature_K": 428, "minimum_lattice_thermal_conductivity_W_per_m_K": 1.1}, "measured": ["Measured: bulk modulus 17 GPa (high-pressure synchrotron X-ray powder diffraction).", "Measured: density 3.0223 g/cm³ (cubic, ceramic, 300 K, XRD Rietveld refinement)."], "ground_state": {"method": "r²SCAN", "program": "dft", "energy_above_hull_meV_per_atom": 0, "magnetic_order": "none"}, "run_times": {"this_property": ["r²SCAN relaxation in a fixed cell for the elastic constants, 3 runs (40 atoms, 32 k-points): from 9 s (1 step) to 75 s (6 steps) on 16 vCPUs (AMD EPYC), summing to 2.5 min."]}}